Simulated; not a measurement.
{"formula": "SrMgZn3", "space_group": "P4_2/mmc", "property": "orbital make-up of the electronic states", "method": {"name": "r²SCAN, with Löwdin's projections of the states", "program": "our DFT code", "known_error": "In our tests on 61 crystals, our DFT code and VASP agreed within 0.05 eV on a centre and 1 point on a share nine times in ten, but another choice of orbitals often changes a share by 10 to 60% of itself, and typically moves a centre by 0.1 eV, or by 0.3 for an early metal's d and 0.7 for a metal's p."}, "notes": ["Our DFT code projects the states on free atoms' orbitals, made orthogonal by Löwdin's method, and our own script averages over energy, so counts and shares are approximate.", "A shell's centre is the mean energy of the middle 80% of its filled states, over all its element's atoms, and its marks are the means around their 10% and 90% points. Its count includes its share of the bonds, so a formally empty shell has one too.", "In our tests against measurement (in arXiv:1505.05245 and arXiv:2007.11150), r²SCAN put the d states of Zn and Cd 1.6 to 3.2 eV too high.", "Energies are from the Fermi level, and states are counted down to −17 eV. A shell may have gaps between its marks, so its centre is a mean and needn't be a level. Weight in a distant band can pull a mark far out, and the centre too.", "Densities of states are of both spins, and are converged to about 5%, except beside narrow peaks and in dips. Those at the Fermi level are averaged over about 0.1 eV, so beside a steep edge they take in its tail.", "The empty d shell of Sr is projected on for the shares, and not for the counts.", "The d shell of Sr is wide enough to take in part of the neighbours' states, so its weight at the Fermi level can be too high."], "caution": "Some of these results are doubtful; see the notes after them.", "values": {"filled_shells": {"Zn 3d": {"electrons_per_atom": 10.0, "centre_eV": -7.36, "lower_mark_eV": -7.7, "upper_mark_eV": -7.0}}, "states_at_the_fermi_level_per_eV_per_atom": 0.56, "mean_states_per_eV_per_atom_in_ranges_from_the_fermi_level": {"−1.5 to 0 eV": 0.44, "−0.3 to 0 eV": 0.55, "0 to 0.3 eV": 0.54, "0 to 1.5 eV": 0.4}, "shares_at_the_fermi_level_percent": {"Sr 4d": 34, "Zn 3d": 1, "the rest": 65}, "states_at_the_fermi_level_per_eV_per_atom_of_its_element": {"Sr 4d": 0.95, "Zn 3d": 0.006}}, "structure": {"cell": {"a": 4.32, "c": 11.687}, "sites": [["Sr", "2e", 0, 0, 0.25], ["Mg", "2c", 0, 0.5, 0], ["Zn", "2d", 0, 0.5, 0.5], ["Zn", "4h", 0.5, 0.5, 0.1391]], "relaxed_in": "r²SCAN", "starting_structure": "a calculated one from the Alexandria database"}, "ground_state": {"method": "r²SCAN", "program": "our DFT code", "energy_above_hull_meV_per_atom": 35, "magnetic_order": "none"}, "notes_on_the_results": {"notes": ["Within 1.5 eV of the Fermi level the density of states, per eV and atom and averaged over about 0.1 eV, is highest (0.56) at the Fermi level. Within 1.5 eV of the Fermi level it is lowest (0.29) at the upper end of that range.", "The rest of the states lies in shells that aren't named, such as most elements' outer s, or in no orbital, as between the atoms. At the Fermi level it is so large that the named shells are a poor description. Most metals' empty p shells aren't projected on, so their neighbours' counts and shares take in part of that weight."]}, "run_times": {"this_property": ["Our DFT code, r²SCAN single point with density of states, 2 runs (10 atoms, 192 k-points, 1,350-point k-mesh for the density of states): 14 to 15 s each on 16 vCPUs (AMD EPYC).", "Of these, the runs added for the analysis of the shells (methods run: r²SCAN) used 3.7 vCPU-minutes.", "Of these, the runs added for the analysis of the Fermi level (methods run: r²SCAN) used 4.0 vCPU-minutes.", "A calculation may also rest on runs that weren't added for it."]}}